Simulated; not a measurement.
{"formula": "VO(PO4)", "space_group": "Cc", "property": "Bader charges", "method": {"name": "r²SCAN, with Bader's analysis of the density", "program": "our DFT code", "known_error": "In our tests on over 100 crystals, our DFT code's and VASP's mean charges of an element differed by 0.01 e in the median, and by about 0.3 e at most, in perchlorates, where our DFT code's match a calculation with all the electrons."}, "notes": ["Sites are numbered by element in the order of the structure's list, and are given only where an element's atoms differ by 0.05 e or more.", "A Bader charge is not an oxidation state: in a salt it's usually smaller, and in an alloy it also counts how the atoms share the space.", "Our own script averages the atoms' charges, and gives any maximum of the density on a bond between two like atoms of a non-metal or metalloid to those atoms.", "The remaining notes are on the crystal's structure and ground state.", "A crystal with this formula and space group has been made, but this one began from another, predicted structure, and needn't have the same arrangement of atoms.", "In our tests on thirteen oxides of pentavalent V, the gap in r²SCAN was from 13% narrower than the measured one to 30% wider, and more often wider."], "caution": "The crystal's structure or ground state is in some doubt; see the notes after the results.", "values": {"mean_charges_e": {"V": 2.38, "P": 3.91, "O": -1.26}, "charges_of_unlike_sites_e": {"O1": -1.38, "O2": -1.41, "O3": -0.7, "O4": -1.39, "O5": -1.41}, "mean_basin_volumes_Å3": {"V": 6.5, "P": 2.7, "O": 14.5}}, "structure": {"cell": {"a": 7.241, "b": 6.946, "c": 7.253, "beta": 116.18}, "sites": [["V", "4a", 0, 0.2307, 0], ["P", "4a", 0.2083, 0.3754, 0.7094], ["O", "4a", 0.0482, 0.4935, 0.0433], ["O", "4a", 0.0989, 0.2445, 0.7982], ["O", "4a", 0.1932, 0.1547, 0.1931], ["O", "4a", 0.3059, 0.2462, 0.6057], ["O", "4a", 0.3739, 0.5044, 0.3789]], "relaxed_in": "r²SCAN", "starting_structure": "a calculated one from the Materials Project"}, "ground_state": {"method": "r²SCAN", "program": "our DFT code", "energy_above_hull_meV_per_atom": 0, "magnetic_order": "none"}, "notes_on_the_results": {"notes": ["The remaining notes are on the crystal's structure and ground state.", "The crystal's relaxation moved far from the starting structure."]}, "run_times": {"this_property": ["Our DFT code, r²SCAN single point with Bader charges (14 atoms, 243 k-points): 65 s on 4 vCPUs (Intel Xeon)."]}}